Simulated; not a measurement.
{"material": "amorphous Sb₃₉Ge₂₈Se₃₃", "nominal_atomic_percent": {"Ge": 28.0, "Sb": 39.0, "Se": 33.0}, "how_its_cells_were_made": "A learned potential (a NEP) cooled 6 melts of about 100 atoms (starting temperature 1200 K) at 0.7 K/ps, under 0.3 GPa, and another, PET-MAD, annealed them. VASP, in r²SCAN+rVV10 without spin, then relaxed each glass's atoms and volume at 0 K. The melts were cooled under a load, which was chosen to bring six trial glasses near their measured densities. So fast a quench leaves more disorder than a real glass has, and the composition may really crystallise or unmix.", "cell": "Number 2 of 6. One cell's values scatter about the glass's.", "atoms_in_the_cell": {"Ge": 29, "Sb": 40, "Se": 34}, "structure": {"method": "A learned potential's quench, last relaxed in r²SCAN+rVV10 by our DFT code.", "cubic_cell_side_angstrom": 14.388, "positions_angstrom": {"Ge": [[1.5, 1.82, 10.74], [8.15, 11.27, 7.07], [2.84, 9.21, 9.94], [1.34, 0.26, 7.22], [8.27, 9.21, 11.38], [7.88, 11.65, 11.51], [12.38, 14.31, 14.23], [4.89, 10.29, 9.02], [8.46, 0.74, 9.49], [5.89, 12.28, 10.12], [8.17, 0.34, 5.69], [13.91, 1.95, 6.87], [2.16, 5.22, 0.26], [1.75, 5.84, 11.15], [7.54, 2.37, 11.16], [8.36, 11.19, 3.2], [12.1, 12.69, 1.72], [4.05, 7.6, 2.56], [2.46, 5.91, 3.69], [1.18, 9.31, 5.33], [5.24, 4.75, 5.96], [10.83, 6.41, 12.84], [0.21, 8.99, 12.68], [14.19, 1.24, 2.87], [4.76, 3.19, 1.95], [8.0, 2.99, 3.38], [2.26, 12.17, 3.18], [5.83, 10.92, 3.04], [5.46, 6.43, 9.62]], "Sb": [[4.64, 13.56, 12.12], [5.3, 9.14, 5.06], [9.65, 4.1, 6.45], [10.4, 1.72, 5.03], [8.05, 8.71, 5.98], [13.45, 4.29, 8.15], [5.11, 10.48, 0.41], [6.79, 12.62, 13.81], [6.98, 8.6, 9.1], [11.77, 0.44, 7.27], [7.31, 8.36, 13.71], [10.41, 2.49, 8.77], [3.42, 0.22, 0.73], [12.16, 5.46, 5.82], [6.62, 13.77, 8.04], [13.24, 2.32, 0.65], [9.95, 13.14, 10.65], [9.98, 0.33, 13.2], [9.45, 3.13, 13.13], [1.31, 1.3, 13.43], [0.86, 8.23, 8.38], [7.14, 5.48, 4.22], [3.89, 7.42, 11.63], [10.62, 2.44, 2.21], [10.78, 8.34, 10.88], [12.8, 11.8, 6.21], [11.41, 9.2, 0.48], [11.16, 7.98, 7.02], [1.58, 5.45, 7.43], [2.05, 13.82, 9.65], [7.56, 4.99, 10.42], [4.55, 1.46, 8.39], [0.07, 13.12, 13.08], [8.28, 0.38, 1.3], [2.84, 3.89, 9.69], [13.66, 13.46, 10.33], [12.75, 9.98, 8.51], [6.47, 5.71, 13.04], [8.89, 6.11, 0.3], [13.63, 10.46, 1.84]], "Se": [[6.67, 0.96, 3.9], [6.3, 3.08, 7.29], [2.82, 7.48, 0.38], [3.18, 3.98, 5.03], [12.77, 13.84, 3.71], [2.32, 9.63, 3.22], [2.16, 0.83, 2.94], [14.04, 2.86, 4.64], [0.67, 6.87, 4.99], [10.47, 4.94, 2.57], [4.61, 12.81, 3.72], [4.65, 6.67, 7.33], [0.96, 12.39, 6.35], [3.42, 0.74, 6.17], [14.18, 7.28, 10.6], [11.45, 4.28, 11.89], [9.1, 8.98, 3.51], [10.08, 11.13, 8.59], [12.43, 10.42, 12.74], [13.17, 9.79, 4.38], [3.82, 3.66, 14.05], [13.48, 1.71, 10.46], [1.58, 10.67, 11.32], [12.66, 7.01, 14.32], [5.37, 1.68, 11.94], [2.79, 12.02, 0.63], [1.0, 4.68, 2.22], [10.21, 6.6, 9.0], [9.22, 12.47, 5.1], [7.12, 2.85, 0.99], [0.53, 4.89, 12.98], [5.64, 5.59, 2.08], [9.7, 12.11, 1.37], [4.49, 11.01, 6.77]]}}, "density": {"method": "The volume that VASP's r²SCAN+rVV10 gave after the learned potential's quench.", "known_error": "It was about 4% under the measured density in 32 chalcogenide glasses and films.", "g_per_cm3": 5.39}, "thermal_conductivity": {"method": "Calculated by the harmonic theory of Allen and Feldman, in r²SCAN+rVV10 without spin, by our plane-wave PAW DFT code. That relaxed the cell's atoms again at its volume, to 0.003 eV/Å, and found its force constants by perturbation theory, at 300 eV and Γ. They were interpolated to 4×4×4 wavevectors. The long-ranged forces of the Born charges are left out in this cell, and the levels there are smeared by 0.05 eV. A mode's diffusivity sums its couplings to the others by the heat flux, and we gave that sum's delta function a Gaussian's standard deviation of 0.36 meV, which is four spacings of the lower half of the modes. The modes have Bose–Einstein statistics, and the structure is frozen at every temperature. Anharmonicity, the long free paths of sound waves, any electrons' heat and a film's interfaces are left out.", "known_error": "It usually reads low, and it failed its check on changes. For about 35 chalcogenide glasses and films at room temperature, it gave a median of about 0.75 of the measured value, and 0.6 to 1.15 for eight in ten. Most bulk selenides read about 0.7, as did Ge₂Sb₂Te₅, the best-measured film, while one laboratory's films and two Te-rich glasses mostly read high. It followed the changes among bulk Ge–Ga–Se glasses, but among like tellurides it did worse than assuming none. Other temperatures are unchecked, and many such glasses soften or crystallise below 600 K.", "at_300_k_w_per_m_k": 0.174, "along_x_y_and_z_at_300_k_w_per_m_k": [0.162, 0.182, 0.176], "by_temperature_w_per_m_k": {"100 K": 0.16, "150 K": 0.168, "200 K": 0.171, "250 K": 0.173, "300 K": 0.174, "400 K": 0.175, "500 K": 0.175, "600 K": 0.175}, "notes_on_the_results": {"cautions": ["Its response to a field was very uneven, or off by over 10% by the program's estimate, so it was run again without the field."]}}, "run_times": ["r²SCAN+rVV10 relaxation, perturbation theory with a field and Allen–Feldman sums in our DFT code (103 atoms): 1,108 s on 16 vCPUs (AMD EPYC).", "r²SCAN+rVV10 relaxation, perturbation theory and Allen–Feldman sums in our DFT code (103 atoms): 960 s on 16 vCPUs (AMD EPYC)."]}